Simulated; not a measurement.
{"material": "Ti₅Ge₃ on AlN(10-10)", "family": "contacts to nitride semiconductors", "design": {"semiconductor": "AlN", "face": "(10-10)", "contact": "Ti5Ge3"}, "name": "Ti₅Ge₃ on AlN(10-10)", "semiconductor": "AlN", "semiconductor_face": "(10-10)", "contact": "Ti5Ge3", "contact_structure": "Mn₅Si₃ type", "contact_space_group": "P6_3/mcm", "spin": "none, so any magnetic order is left out", "terminating_element": null, "segregated_element": null, "method": "Periodic cells of alternating semiconductor and contact, each with two interfaces and its own orientation of the contact, which takes the strain. The learned potential PET-MAD chose each cell's endings and arrangement. Our DFT code then relaxed all but the semiconductor's middle in r²SCAN (PAW, 480 eV). A barrier joins r²SCAN's Fermi level to the bulk's HSE06 band edges through the electrostatic potential in that middle, with spin–orbit coupling in the valence edge. It and the interface energy are means of the cell's two interfaces. The interface energy is against the bulk semiconductor and the strained contact, whose strain energy is the learned potential's, at the chemical potentials given, which are in the middle of any range that is left free, and against the pure element for any added atoms. That with no reservoir has each cell at the potentials that favour it least, of those that the two crystals allow. A relaxation has settled once its forces are under 0.12 eV/Å and the next step promises under 0.03 eV, or once they are under 0.35 eV/Å and two steps have gained under 0.03 eV.", "check_against_measurements": {"summary": "This method failed its comparison with measurements on such contacts. Against published electron barriers of 13 contacts on GaN and AlN, it was 1.16 eV off (root mean square), though studies of n-type and p-type layers differ by more than that among themselves. Within one study, the difference between two contacts was 1.00 eV off, which is worse than the 0.42 eV of predicting none. AlGaN₂, BN, most compounds and interface energies are unchecked. That comparison came before the search was made to favour stoichiometric faces, and a rerun of most of its cases was still worse than predicting none. The calculated gaps of GaN and AlN are 3.15 and 5.61 eV, against a measured 3.43 (Liu et al., MRS Proceedings) and 6.02 (Physical Review B 82, 075208, 2010). So these values are this method's, and aren't known to be a real contact's.", "properties": {}}, "notes": ["with one cell, the barrier is that of the arrangement found, and another search could give a different one", "every interface is clean and at 0 K; the search lets the outer 3 to 4 Å of each crystal mix, which for a reactive metal can take up most or all of the contact, as that may be only 11 Å thick", "the search is short and can miss the lowest arrangement, and the barriers have no image lowering or band bending", "the k-mesh is shifted to leave out the zone's centre, so states at a band's very edge aren't sampled; a negative barrier means that the Fermi level lies in the band, and its size is rough", "VASP supplied the band edges' small steps from the k-mesh to the true extrema, and the spin–orbit shift", "in choosing the cells, any more or less N than a stoichiometric face has was priced at whichever end of the semiconductor's range of chemical potentials favours it least"], "electron_barrier_eV": 2.6, "hole_barrier_eV": 3.01, "hse06_band_gap_eV": 5.61, "interface_energy_J_per_m2": 2.17, "interface_energy_with_no_reservoir_J_per_m2": 2.49, "values_are": "means over the cells", "cells_without_a_result": 0, "barrier_standard_error_eV": 0.27, "barrier_standard_error_is": "from the 0.27 eV by which such a contact's cells usually scatter", "chemical_potentials_against_the_elements_eV": {"Al": -1.63, "N": -1.63, "Ti": -0.61, "Ge": -1.01}, "cells": [{"contact_face": "(11-20)", "contact_strains_percent": [-4.3, -5.0], "area_angstrom2": 61.8, "formula": "Al72Ge24N72Ti36", "electron_barrier_eV": 2.6, "hole_barrier_eV": 3.01, "interface_energy_J_per_m2": 2.17, "k_mesh": [6, 2, 1], "largest_force_eV_per_angstrom": 0.017, "relaxation_settled": true, "thickest_mixed_layer_angstrom": 0.0, "contact_atoms": 60, "contact_atoms_over_3.6_angstrom_from_the_semiconductors": 42, "structure_from_the_learned_potential": {"lattice_angstrom": [[0.0, 4.974, 0.0], [-12.424, 0.0, 0.0], [-4.671, -0.005, 40.053]], "species": ["Ti", "Ti", "Ti", "Ti", "Ti", "Ti", "Ge", "Ge", "Ge", "Ti", "Ge", "Ge", "Ge", "Ti", "Ti", "Ti", "Al", "Al", "N", "N", "N", "N", "Al", "Al", "N", "Al", "Al", "N", "N", "Al", "N", "Al", "N", "N", "N", "Al", "Al", "Al", "Al", "N", "N", "N", "Al", "Al", "N", "N", "Al", "Al", "Al", "N", "Al", "N", "Al", "N", "Al", "N", "Al", "N", "Al", "N", "Al", "N", "Al", "N", "Al", "N", "Al", "N", "Al", "N", "Al", "N", "Al", "N", "Al", "N", "Al", "N", "Al", "N", "Al", "N", "Al", "N", "Al", "N", "Al", "N", "Al", "N", "Al", "N", "Al", "N", "Al", "N", "Al", "N", "Al", "N", "Al", "N", "Al", "N", "Al", "N", "Al", "N", "Al", "N", "Al", "N", "Al", "N", "Al", "N", "Al", "N", "Al", "N", "Al", "N", "Al", "N", "Al", "N", "Al", "N", "Al", "Al", "N", "N", "Al", "Al", "N", "N", "N", "Al", "Al", "Al", "Al", "N", "N", "N", "Al", "N", "Al", "N", "N", "Al", "Al", "N", "Al", "Al", "N", "N", "N", "N", "Al", "Al", "Ti", "Ti", "Ti", "Ge", "Ge", "Ge", "Ti", "Ge", "Ge", "Ge", "Ti", "Ti", "Ti", "Ti", "Ti", "Ti", "Ti", "Ti", "Ge", "Ge", "Ge", "Ti", "Ti", "Ge", "Ge", "Ge", "Ti", "Ti", "Ti", "Ti", "Ti", "Ti", "Ti", "Ti", "Ge", "Ge", "Ge", "Ti", "Ti", "Ge", "Ge", "Ge", "Ti", "Ti"], "cartesian_positions_angstrom": [[-0.588, 4.095, -16.066], [-8.716, 4.093, -16.066], [-0.596, 1.617, -16.062], [-8.708, 1.615, -16.063], [-3.202, 0.344, -15.342], [-6.102, 0.337, -15.342], [-10.864, 2.857, -15.225], [-6.85, 2.846, -14.593], [-2.452, 2.854, -14.596], [-10.864, 0.371, -14.281], [-0.937, 0.384, -13.731], [-8.363, 0.38, -13.731], [-4.654, 0.528, -13.243], [-0.057, 2.872, -13.228], [-9.252, 2.868, -13.227], [-4.642, 3.023, -12.837], [-0.045, 4.997, -11.265], [-9.276, 4.998, -11.267], [-0.042, 3.086, -11.262], [-9.277, 3.085, -11.262], [-3.249, 3.102, -11.206], [-6.072, 3.102, -11.204], [-6.126, 4.977, -11.14], [-3.197, 4.981, -11.136], [-10.872, 0.594, -10.424], [-1.64, 2.51, -10.382], [-7.679, 2.509, -10.382], [-1.595, 0.606, -10.367], [-7.726, 0.605, -10.366], [-10.871, 2.501, -10.383], [-4.662, 0.619, -10.14], [-4.663, 2.487, -10.132], [-10.872, 3.078, -8.597], [-7.748, 3.081, -8.577], [-1.572, 3.082, -8.578], [-10.871, 4.977, -8.556], [-7.756, 4.982, -8.524], [-1.563, 4.982, -8.523], [-4.66, 4.974, -8.388], [-4.66, 3.093, -8.402], [-12.419, 0.596, -7.668], [-9.325, 0.596, -7.668], [-9.315, 2.5, -7.66], [-0.004, 2.5, -7.66], [-3.08, 0.601, -7.59], [-6.24, 0.601, -7.589], [-3.083, 2.494, -7.58], [-6.236, 2.493, -7.58], [-6.22, 0.009, -5.797], [-6.22, 3.09, -5.815], [-3.098, 0.009, -5.797], [-3.098, 3.091, -5.815], [0.001, 0.016, -5.838], [-0.0, 3.084, -5.866], [-9.318, 0.016, -5.838], [-9.318, 3.084, -5.866], [-7.765, 2.501, -4.931], [-7.765, 0.602, -4.931], [-4.659, 2.501, -4.931], [-4.659, 0.602, -4.931], [-1.553, 2.501, -4.931], [-1.553, 0.602, -4.931], [-10.871, 2.501, -4.931], [-10.871, 0.602, -4.931], [-4.659, 0.014, -3.138], [-4.659, 3.089, -3.138], [-1.553, 0.014, -3.138], [-1.553, 3.089, -3.138], [-10.871, 0.014, -3.138], [-10.871, 3.089, -3.138], [-7.765, 0.014, -3.138], [-7.765, 3.089, -3.138], [-6.212, 2.501, -2.242], [-6.212, 0.602, -2.242], [-3.106, 2.501, -2.242], [-3.106, 0.602, -2.242], [0.0, 2.501, -2.242], [0.0, 0.602, -2.242], [-9.318, 2.501, -2.242], [-9.318, 0.602, -2.242], [-3.106, 0.014, -0.448], [-3.106, 3.089, -0.448], [0.0, 0.014, -0.448], [0.0, 3.089, -0.448], [-9.318, 0.014, -0.448], [-9.318, 3.089, -0.448], [-6.212, 0.014, -0.448], [-6.212, 3.089, -0.448], [-4.659, 2.501, 0.448], [-4.659, 0.602, 0.448], [-1.553, 2.501, 0.448], [-1.553, 0.602, 0.448], [-10.871, 2.501, 0.448], [-10.871, 0.602, 0.448], [-7.765, 2.501, 0.448], [-7.765, 0.602, 0.448], [-1.553, 0.014, 2.242], [-1.553, 3.089, 2.242], [-10.871, 0.014, 2.242], [-10.871, 3.089, 2.242], [-7.765, 0.014, 2.242], [-7.765, 3.089, 2.242], [-4.659, 0.014, 2.242], [-4.659, 3.089, 2.242], [-3.106, 2.501, 3.138], [-3.106, 0.602, 3.138], [0.0, 2.501, 3.138], [0.0, 0.602, 3.138], [-9.318, 2.501, 3.138], [-9.318, 0.602, 3.138], [-6.212, 2.501, 3.138], [-6.212, 0.602, 3.138], [0.0, 0.014, 4.931], [0.0, 3.089, 4.931], [-9.318, 0.014, 4.931], [-9.318, 3.089, 4.931], [-6.212, 0.014, 4.931], [-6.212, 3.089, 4.931], [-3.106, 0.014, 4.931], [-3.106, 3.089, 4.931], [-1.553, 2.503, 5.838], [-1.553, 0.599, 5.865], [-10.879, 2.497, 5.797], [-10.879, 0.605, 5.815], [-7.756, 2.496, 5.797], [-7.757, 0.605, 5.815], [-4.658, 2.503, 5.838], [-4.66, 0.599, 5.865], [-7.74, 4.982, 7.58], [-10.894, 4.982, 7.58], [-7.736, 3.089, 7.59], [-10.896, 3.089, 7.59], [-1.549, 4.988, 7.659], [-4.661, 4.988, 7.659], [-1.558, 3.084, 7.668], [-4.652, 3.084, 7.668], [-9.317, 0.608, 8.401], [-9.316, 2.489, 8.388], [-12.413, 2.497, 8.524], [-6.219, 2.497, 8.524], [-3.104, 2.493, 8.556], [-6.23, 0.597, 8.577], [-12.405, 0.597, 8.577], [-3.105, 0.593, 8.596], [-9.316, 4.975, 10.13], [-9.314, 3.108, 10.139], [-3.104, 4.988, 10.381], [-12.382, 3.095, 10.366], [-6.248, 3.094, 10.367], [-6.295, 4.998, 10.382], [-12.338, 4.998, 10.381], [-3.103, 3.082, 10.421], [-10.781, 2.496, 11.136], [-7.85, 2.497, 11.139], [-10.728, 0.618, 11.204], [-7.906, 0.618, 11.207], [-4.698, 0.6, 11.262], [-1.512, 0.6, 11.262], [-1.508, 2.513, 11.269], [-4.699, 2.513, 11.27], [-9.318, 0.542, 12.83], [-4.725, 0.381, 13.228], [-1.497, 0.381, 13.228], [-9.327, 3.021, 13.246], [-0.611, 2.865, 13.735], [-5.617, 2.865, 13.736], [-3.114, 2.856, 14.281], [-7.127, 0.361, 14.597], [-11.518, 0.358, 14.594], [-3.112, 0.366, 15.226], [-10.77, 2.821, 15.348], [-7.876, 2.824, 15.346], [-5.268, 4.098, 16.064], [-0.953, 4.098, 16.064], [-5.26, 1.602, 16.069], [-0.961, 1.601, 16.067], [-7.841, 0.352, 17.087], [-10.801, 0.35, 17.084], [-3.111, 2.853, 16.98], [-6.857, 2.845, 17.714], [-11.788, 2.842, 17.715], [-3.109, 0.363, 17.94], [-9.322, 2.84, 18.15], [-0.682, 0.359, 18.45], [-5.537, 0.36, 18.452], [-9.323, 0.356, 19.188], [-1.656, 2.844, 19.146], [-4.563, 2.846, 19.145], [-7.198, 4.088, 20.027], [-7.196, 1.601, 20.028], [-11.446, 4.086, 20.028], [-11.447, 1.599, 20.03], [-1.655, 0.357, 20.911], [-4.565, 0.361, 20.913], [-9.322, 2.842, 20.872], [-0.682, 2.846, 21.606], [-5.538, 2.847, 21.606], [-9.322, 0.352, 21.911], [-3.109, 2.851, 22.117], [-6.856, 0.358, 22.342], [-11.788, 0.355, 22.343], [-3.111, 0.366, 23.078], [-7.84, 2.839, 22.97], [-10.801, 2.836, 22.973]]}, "structure_relaxed_in_r2scan": {"lattice_angstrom": [[0.0, 4.974, 0.0], [-12.424, 0.0, 0.0], [-4.665, -0.018, 39.953]], "species": ["Ti", "Ti", "Ti", "Ti", "Ti", "Ti", "Ge", "Ge", "Ge", "Ti", "Ge", "Ge", "Ge", "Ti", "Ti", "Ti", "Al", "Al", "N", "N", "N", "N", "Al", "Al", "N", "Al", "Al", "N", "N", "Al", "N", "Al", "N", "N", "N", "Al", "Al", "Al", "Al", "N", "N", "N", "Al", "Al", "N", "N", "Al", "Al", "Al", "N", "Al", "N", "Al", "N", "Al", "N", "Al", "N", "Al", "N", "Al", "N", "Al", "N", "Al", "N", "Al", "N", "Al", "N", "Al", "N", "Al", "N", "Al", "N", "Al", "N", "Al", "N", "Al", "N", "Al", "N", "Al", "N", "Al", "N", "Al", "N", "Al", "N", "Al", "N", "Al", "N", "Al", "N", "Al", "N", "Al", "N", "Al", "N", "Al", "N", "Al", "N", "Al", "N", "Al", "N", "Al", "N", "Al", "N", "Al", "N", "Al", "N", "Al", "N", "Al", "N", "Al", "N", "Al", "N", "Al", "Al", "N", "N", "Al", "Al", "N", "N", "N", "Al", "Al", "Al", "Al", "N", "N", "N", "Al", "N", "Al", "N", "N", "Al", "Al", "N", "Al", "Al", "N", "N", "N", "N", "Al", "Al", "Ti", "Ti", "Ti", "Ge", "Ge", "Ge", "Ti", "Ge", "Ge", "Ge", "Ti", "Ti", "Ti", "Ti", "Ti", "Ti", "Ti", "Ti", "Ge", "Ge", "Ge", "Ti", "Ti", "Ge", "Ge", "Ge", "Ti", "Ti", "Ti", "Ti", "Ti", "Ti", "Ti", "Ti", "Ge", "Ge", "Ge", "Ti", "Ti", "Ge", "Ge", "Ge", "Ti", "Ti"], "cartesian_positions_angstrom": [[-0.589, 4.136, -16.029], [-8.722, 4.136, -16.029], [-0.594, 1.665, -16.028], [-8.717, 1.665, -16.028], [-3.199, 0.401, -15.254], [-6.112, 0.401, -15.254], [-10.867, 2.902, -15.236], [-6.904, 2.904, -14.532], [-2.406, 2.905, -14.533], [-10.866, 0.419, -14.272], [-0.934, 0.427, -13.712], [-8.375, 0.427, -13.711], [-4.656, 0.567, -13.198], [0.018, 2.909, -13.196], [-9.33, 2.909, -13.196], [-4.651, 3.072, -12.872], [-0.017, 5.02, -11.273], [-9.301, 5.02, -11.273], [-0.044, 3.112, -11.225], [-9.273, 3.112, -11.225], [-3.242, 3.112, -11.198], [-6.076, 3.112, -11.198], [-6.137, 4.98, -11.146], [-3.182, 4.982, -11.144], [-10.871, 0.616, -10.367], [-1.636, 2.518, -10.396], [-7.682, 2.518, -10.396], [-1.586, 0.617, -10.353], [-7.732, 0.617, -10.353], [-10.87, 2.514, -10.389], [-4.659, 0.626, -10.143], [-4.66, 2.493, -10.158], [-10.871, 3.088, -8.572], [-7.747, 3.088, -8.562], [-1.57, 3.088, -8.562], [-10.871, 4.987, -8.558], [-7.757, 4.989, -8.538], [-1.56, 4.989, -8.538], [-4.659, 4.981, -8.408], [-4.659, 3.098, -8.404], [-12.422, 0.601, -7.653], [-9.32, 0.601, -7.653], [-9.316, 2.506, -7.664], [-0.002, 2.506, -7.665], [-3.08, 0.605, -7.587], [-6.238, 0.605, -7.587], [-3.084, 2.499, -7.592], [-6.234, 2.499, -7.592], [-6.22, 0.011, -5.808], [-6.219, 3.091, -5.808], [-3.098, 0.011, -5.809], [-3.099, 3.091, -5.808], [0.0, 0.016, -5.845], [-0.001, 3.086, -5.852], [-9.318, 0.016, -5.845], [-9.317, 3.086, -5.852], [-7.765, 2.501, -4.931], [-7.765, 0.602, -4.931], [-4.659, 2.501, -4.931], [-4.659, 0.602, -4.931], [-1.553, 2.501, -4.931], [-1.553, 0.602, -4.931], [-10.871, 2.501, -4.931], [-10.871, 0.602, -4.931], [-4.659, 0.014, -3.138], [-4.659, 3.089, -3.138], [-1.553, 0.014, -3.138], [-1.553, 3.089, -3.138], [-10.871, 0.014, -3.138], [-10.871, 3.089, -3.138], [-7.765, 0.014, -3.138], [-7.765, 3.089, -3.138], [-6.212, 2.501, -2.242], [-6.212, 0.602, -2.242], [-3.106, 2.501, -2.242], [-3.106, 0.602, -2.242], [0.0, 2.501, -2.242], [0.0, 0.602, -2.242], [-9.318, 2.501, -2.242], [-9.318, 0.602, -2.242], [-3.106, 0.014, -0.448], [-3.106, 3.089, -0.448], [0.0, 0.014, -0.448], [0.0, 3.089, -0.448], [-9.318, 0.014, -0.448], [-9.318, 3.089, -0.448], [-6.212, 0.014, -0.448], [-6.212, 3.089, -0.448], [-4.659, 2.501, 0.448], [-4.659, 0.602, 0.448], [-1.553, 2.501, 0.448], [-1.553, 0.602, 0.448], [-10.871, 2.501, 0.448], [-10.871, 0.602, 0.448], [-7.765, 2.501, 0.448], [-7.765, 0.602, 0.448], [-1.553, 0.014, 2.242], [-1.553, 3.089, 2.242], [-10.871, 0.014, 2.242], [-10.871, 3.089, 2.242], [-7.765, 0.014, 2.242], [-7.765, 3.089, 2.242], [-4.659, 0.014, 2.242], [-4.659, 3.089, 2.242], [-3.106, 2.501, 3.138], [-3.106, 0.602, 3.138], [0.0, 2.501, 3.138], [0.0, 0.602, 3.138], [-9.318, 2.501, 3.138], [-9.318, 0.602, 3.138], [-6.212, 2.501, 3.138], [-6.212, 0.602, 3.138], [0.0, 0.014, 4.931], [0.0, 3.089, 4.931], [-9.318, 0.014, 4.931], [-9.318, 3.089, 4.931], [-6.212, 0.014, 4.931], [-6.212, 3.089, 4.931], [-3.106, 0.014, 4.931], [-3.106, 3.089, 4.931], [-1.553, 2.503, 5.846], [-1.552, 0.599, 5.852], [-10.879, 2.497, 5.808], [-10.878, 0.604, 5.808], [-7.756, 2.497, 5.808], [-7.758, 0.604, 5.808], [-4.659, 2.503, 5.846], [-4.66, 0.599, 5.852], [-7.743, 4.984, 7.592], [-10.893, 4.984, 7.592], [-7.739, 3.09, 7.587], [-10.897, 3.09, 7.587], [-1.551, 4.991, 7.664], [-4.661, 4.991, 7.664], [-1.555, 3.086, 7.653], [-4.657, 3.086, 7.653], [-9.318, 0.609, 8.404], [-9.318, 2.492, 8.408], [-12.417, 2.499, 8.538], [-6.219, 2.499, 8.538], [-3.106, 2.497, 8.559], [-6.23, 0.598, 8.562], [-12.406, 0.598, 8.562], [-3.106, 0.599, 8.572], [-9.318, 4.976, 10.157], [-9.318, 3.109, 10.143], [-3.106, 4.996, 10.389], [-12.39, 3.1, 10.353], [-6.246, 3.1, 10.353], [-6.295, 5.001, 10.396], [-12.341, 5.001, 10.396], [-3.106, 3.099, 10.367], [-10.795, 2.491, 11.145], [-7.84, 2.491, 11.146], [-10.735, 0.621, 11.198], [-7.901, 0.621, 11.198], [-4.704, 0.621, 11.224], [-1.509, 0.621, 11.225], [-1.536, 2.529, 11.273], [-4.676, 2.529, 11.273], [-9.32, 0.581, 12.869], [-4.646, 0.413, 13.196], [-1.57, 0.413, 13.197], [-9.32, 3.05, 13.199], [-0.617, 2.904, 13.713], [-5.599, 2.904, 13.712], [-3.108, 2.894, 14.275], [-7.072, 0.405, 14.534], [-11.568, 0.405, 14.534], [-3.108, 0.402, 15.237], [-10.776, 2.873, 15.257], [-7.864, 2.873, 15.256], [-5.259, 4.139, 16.03], [-0.958, 4.139, 16.03], [-5.254, 1.637, 16.03], [-0.963, 1.637, 16.03], [-7.84, 0.392, 17.029], [-10.801, 0.392, 17.029], [-3.108, 2.887, 16.964], [-6.87, 2.881, 17.653], [-11.771, 2.881, 17.654], [-3.108, 0.4, 17.941], [-9.32, 2.882, 18.117], [-0.672, 0.397, 18.412], [-5.546, 0.397, 18.412], [-9.32, 0.395, 19.112], [-1.63, 2.883, 19.092], [-4.587, 2.883, 19.092], [-7.21, 4.124, 19.976], [-7.21, 1.638, 19.979], [-11.431, 4.124, 19.977], [-11.43, 1.638, 19.979], [-1.63, 0.395, 20.864], [-4.588, 0.395, 20.864], [-9.32, 2.881, 20.844], [-0.672, 2.882, 21.544], [-5.546, 2.882, 21.544], [-9.32, 0.394, 21.839], [-3.109, 2.883, 22.013], [-6.87, 0.392, 22.302], [-11.771, 0.392, 22.302], [-3.109, 0.396, 22.992], [-7.84, 2.876, 22.927], [-10.801, 2.876, 22.927]]}}], "notes_on_the_results": {"notes": ["the search could add or remove atoms at the chemical potentials given, as if from a reservoir, and the interface energy includes what that gained; had the two crystals been their only source, with pure elements left over, the same cells would give 2.49 J/m², or less if those elements reacted in turn"]}, "run_times": ["structure search with the learned potential PET-MAD (204 atoms): 752 s on 16 vCPUs (AMD EPYC).", "r²SCAN relaxation in our DFT code (204 atoms): 473 s on 16 vCPUs (AMD EPYC).", "r²SCAN single point in our DFT code (204 atoms): 1,174 s on 16 vCPUs (Intel Xeon)."]}